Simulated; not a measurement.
{"formula": "Ca3AlN3", "space_group": "P2_1/c", "property": "point defect", "of": {"defect": "Ca vacancy", "site": ["Ca", "4e", 0.3529, 0.7175, 0.8047]}, "method": {"name": "r²SCAN supercell at one k-point, searched from several starting structures in PBEsol, corrected for its size, and set against HSE06's band edges", "program": "VASP 6.6.1, with our DFT code for the band edges and the permittivity, and pydefect 0.10.1 for the correction", "known_error": "This sort of defect wasn't checked systematically, but donors' levels deeper than 0.1 eV were 0.4 eV from measured ones on average, and anion vacancies' 0.6 eV, and localised holes were up to 0.8 eV too deep; formation energies were 0.5 eV off for Schottky and Frenkel pairs, nearly all in halides, and a like calculation of neutral oxygen vacancies was 0.8 eV off."}, "notes": ["At a charge of 0 or above, the vacancy's holes can bond the anions around it in many ways. So further starting structures brought those anions together, or moved one towards the empty site. The most promising new structures, if any, were also relaxed in r²SCAN, and count where it finds them clearly lower. A still lower one isn't ruled out.", "The remaining notes are on the crystal's structure and ground state.", "The gap in r²SCAN is typically 20 to 30% too narrow, by our tests."], "caution": "Some of these results are doubtful; see the notes after them.", "values": {"host_band_gap_eV": 3.64, "stable_charges": null, "transition_levels": [{"charges": "0/-1", "above_valence_band_eV": null, "below_conduction_band_eV": null}, {"charges": "-1/-2", "above_valence_band_eV": 0.83, "below_conduction_band_eV": 2.81, "kind": "hole localised at the defect"}], "formation_energy_with_fermi_level_at_valence_band_top_eV": {"+1": 3.11, "0": null, "-1": 4.05, "-2": 4.89}, "formation_energy_with_fermi_level_in_mid_gap_eV": 1.25, "growth_for_these_energies": {"favours_the_defect": "most", "chemical_potentials_from_elements_at_0_K_eV": {"Ca": -0.94}, "in_equilibrium_with": ["N₂ gas at 1000 K and 1 bar", "solid Ca₃Al₂N₄ from the Materials Project"]}, "opposite_growth": {"chemical_potentials_from_elements_at_0_K_eV": {"Ca": -0.51}, "in_equilibrium_with": ["solid Ca₃Al₂N₄ from the Materials Project", "solid Ca₂N from the Materials Project"], "adds_to_formation_energy_eV": 0.43}, "unpaired_electrons": {"-1": 1, "-2": 0}, "capture_of_a_carrier": {"charge_before": -1, "captures": "electron", "zero_phonon_line_eV": 2.81, "relaxation_energy_eV": 0.6, "mean_phonon_energy_meV": 54, "huang_rhys_factor": 11.2, "classical_barrier_to_nonradiative_capture_eV": 2.01, "emission_peak_if_radiative_eV": 2.2, "emission_width_at_300_K_eV": 0.48}}, "structure": {"cell": {"a": 6.854, "b": 6.099, "c": 9.761, "beta": 93.83}, "sites": [["Ca", "4e", 0.076, 0.1419, 0.1495], ["Ca", "4e", 0.3529, 0.7175, 0.8047], ["Ca", "4e", 0.3729, 0.2069, 0.9238], ["Al", "4e", 0.1601, 0.5904, 0.0601], ["N", "4e", 0.1033, 0.0389, 0.3823], ["N", "4e", 0.2585, 0.6242, 0.5288], ["N", "4e", 0.3397, 0.0685, 0.6762]], "relaxed_in": "r²SCAN", "starting_structure": "a calculated one from the Materials Project"}, "ground_state": {"method": "r²SCAN", "program": "our DFT code", "energy_above_hull_meV_per_atom": 0, "magnetic_order": "none"}, "notes_on_the_results": {"notes": ["Charges from +4 to −2 were calculated, in a supercell of 112 atoms whose images lie 12.2 Å apart. There, at one mean-value k-point, away from Γ, VASP relaxed 42 defect structures with PBEsol, and then, with r²SCAN, the best at each charge that the defect held. A relaxation stops, often at its first step in the second functional, once it is predicted to gain under 4 meV more in the first or 8 meV in the second, and that gain is counted. One that runs out of steps may have up to 50 meV left. The size correction (after Kumagai and Oba) uses a static permittivity of 15 to 22 by axis. Of three sites it is on the one that is lowest at a charge of −2, by 0.42 and 0.95 eV in PBEsol. Its other charges were started only there, and on another site its levels may differ.", "Aligned by the mean electrostatic potential, HSE06's valence-band top lies 0.52 eV below r²SCAN's, and its conduction-band bottom 0.01 eV above r²SCAN's, whose gap is 3.10 eV with the supercell's settings. Unless it is said below, a deep level stays put while those edges move, so its depth changes by that edge's shift.", "The level (0/−1) isn't given: a further hole may well be held like the one before it, but this method can't show how deeply. At the level (−1/−2) the hole is localised on a single N (one with 1 Al and 5 Ca neighbours). Its energy is taken from the orbital that it empties, in the distorted cell with that orbital filled, since r²SCAN would spread it out, and moves with the valence-band top from r²SCAN to HSE06.", "At a charge of −2, its 5 nearest N (at first 2.29 to 2.79 Å away) move about 0.15 Å outwards. At a charge of +1, with one unpaired electron and 68% of the atoms' spin on two N, one N atom nearby moves 2.8 Å, into the empty site, and then has 1 N at 1.29 Å. At a charge of −1 the defect has the localised hole. 56% of its orbital is on one N, with 16% on another N nearby. The first N's bond to Al, of 1.86 Å, lengthens by 0.01 Å, and its 5 bonds to Ca, of 2.35 to 2.97 Å, change by between −0.02 and +0.30 Å.", "At a charge of −1 the defect can capture an electron from the conduction-band bottom, which frees 2.81 eV. The atoms then move, by 2.3 amu^½ Å in mass-weighted distance, and give 0.60 eV to phonons, so the emission peaks at 2.20 eV. Of that relaxation, 0.19 eV is the correction for the cell's size, mostly for the ions' polarisation beyond it. The motion and its forces are only those within the cell. By the forces that set off that motion, the phonons' mean energy is 54 meV, and so the Huang–Rhys factor is 11. That makes the band 0.42 eV wide at half its height in the cold, and 0.48 eV at 300 K. The two states' parabolas cross 2.0 eV up, which is the classical barrier to capture without light. Any error in HSE06's gap passes into these energies. Stiff modes rule the phonons' mean energy, so the Huang–Rhys factor is a lower bound. In our tests in GaN, this method's emission peaks were 0.15 to 0.9 eV too low.", "These further numbers aren't settled. States at a charge of +4 and +3 aren't counted, since this method can't put a further, loosely held hole on the same footing as the trapped first one. If they are counted, then by r²SCAN's own states, at +4, +3, +2, +1, 0, −1 and −2, without the trapped one, the metastable (0/−1) lies 0.12 eV above the valence-band top, (+4/+3) lies 0.24 eV above the valence-band top and (+3/−2) lies 0.67 eV above the valence-band top. A carrier in a wide orbital is counted from its band edge there, and moves with it from r²SCAN to HSE06. The energy of so spread a hole depends on the cell. At its one k-point, the perfect crystal's highest filled level lies 0.03 eV below the valence-band top.", "With the Fermi level at the valence-band top, Al on Ca's site and a distant vacancy of Al together cost 2.5 eV less, so there this vacancy may turn into such a pair. By this method a hole also traps itself in the perfect crystal, by 0.31 eV, so no more than the rest of its depth binds it to the defect. Whether a charge more positive than 0 is stable isn't known, since that turns on an energy that this method can't give.", "These numbers aren't settled, and are only for information. The charges that came out stable are +1, −1 and −2. With the Fermi level at the valence-band top, the formation energy came out at 3.92 eV or less at a charge of 0. A bound isn't a run's energy, but that of the next charge with a weakly bound carrier added. Counted from the valence-band top, the runs put the level (+1/−1) at 0.47 eV.", "N₂ is taken as no richer than at 1000 K and 1 bar, and all else is at 0 K. With the Fermi level less than 1.20 eV below the conduction-band bottom its energy is below zero, so it would form until it had pushed the Fermi level back.", "Only the nearest neighbours are listed, so longer bonds may be left out. HSE06 often makes so wide a gap too narrow, by a few tenths of an eV or, in the widest, by over 2 eV, so levels may lie further from one edge or both than is given, and one just inside the true gap may be missed. The edges' error also passes into the formation energies of charged states, and of those with a shallow or localised carrier."]}, "run_times": {"this_property": ["Our DFT code, r²SCAN single point (28 atoms, 24 k-points): 16 s on 4 vCPUs (AMD EPYC).", "Our DFT code, HSE06 single point with band energies (28 atoms, 18 k-points, bands at 6 k-points): 2.1 min on 16 vCPUs (AMD EPYC).", "Our DFT code, r²SCAN single point with band energies (28 atoms, 48 k-points, bands at 4 k-points): 11 s on 16 vCPUs (AMD EPYC).", "Our DFT code, r²SCAN DFPT Γ-point phonons, permittivity and Born charges with their ground state (28 atoms, 24 k-points, further k-points of its own for the field's response): 81 s on 16 vCPUs (AMD EPYC).", "pydefect, finite-size charge corrections, 52 runs: 1 to 5 s each on 4 vCPUs, summing to 2.2 min.", "Its runs, timed or not, include those on the perfect crystal, and any on an element, but not those behind its hull of competing phases."]}}